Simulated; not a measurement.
{"formula": "WB3", "space_group": "R-3m", "property": "vacancy", "of": {"defect": "B vacancy", "charge": 0}, "method": {"name": "r²SCAN supercell, relaxed in a fixed cell", "program": "dft", "known_error": "In 25 pure metals the vacancy's energy was 0.3 eV from the measured one on average and up to 1.1 eV off; no alloy or metallic compound was checked, and of magnetic compounds only two oxides, whose O vacancies were 0.3 and 0.9 eV too high."}, "notes": ["It is in a supercell of 96 atoms that repeats every 9.4 Å.", "In the compound the chemical potential of B is at most its element's, and wherever it is lower, the vacancy costs less by as much.", "The values leave out spin–orbit coupling."], "structure": {"cell": {"a": 5.197, "c": 9.378}, "sites": [["W", "6c", 0, 0, 0.166], ["B", "18f", 0.3351, 0, 0]], "relaxed_in": "r²SCAN", "starting_structure": "a calculated one from the Open Quantum Materials Database"}, "values": {"formation_energy_with_its_atom_put_in_its_element_eV": 2.27, "the_same_with_no_atom_moved_eV": 2.46, "element_as": "α-rhombohedral B (space group R-3m)", "change_of_net_moment_muB": 0.0}, "ground_state": {"method": "r²SCAN", "program": "dft", "energy_above_hull_meV_per_atom": 0, "magnetic_order": "none"}, "notes_on_the_results": {"notes": ["Relaxing moves the nearest atoms: 3 B by 0.01 Å outwards on average.", "A learned potential (PET-OMat) gave DFT its first guess, and found no other low minimum by pushing the atoms around this vacancy."]}, "run_times": {"this_property": ["The learned potential PET-OMat, relaxations of a supercell with a vacancy (95 atoms, 1 defect position): 40 s on 16 vCPUs (AMD EPYC).", "r²SCAN relaxation in a fixed cell, 2 runs (3×3×3 k-mesh): 29 s (96 atoms, 4 steps) and 47 s (95 atoms, 5 steps) on 16 vCPUs (AMD EPYC).", "r²SCAN single point, 4 runs (95 atoms): from 34 s (3×3×3 k-mesh) to 2.0 min (180 k-points) on 16 vCPUs (AMD EPYC), summing to 5.0 min.", "r²SCAN single point, 2 runs (8 atoms): 6 s (324 k-points) and 13 s (2,160 k-points) on 4 vCPUs (AMD EPYC).", "Together these used 1.9 vCPU-hours.", "Its runs, timed or not, include those on the perfect crystal, but not any shared ones behind its element's energy."]}}